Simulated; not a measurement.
{"defect": "interstitial H", "place": "2.6 Å into the bixbyite In₂O₃ from interface 2, bixbyite In₂O₃(001) over amorphous Al₂O₃", "stack": "amorphous Al₂O₃ on bixbyite In₂O₃(001)", "series": ["interstitial H in a stack of amorphous Al₂O₃ on bixbyite In₂O₃(001), by its depth at interface 2, bixbyite In₂O₃(001) over amorphous Al₂O₃"], "model": "The clean cell has 230 atoms and is 10.2 × 10.2 Å in the plane. It repeats 15 Å of bixbyite In₂O₃ and 12 Å of amorphous Al₂O₃, with no vacuum. The periodic stack has 15 Å of bixbyite In₂O₃(001), at its own lattice, and 12 Å of amorphous Al₂O₃, with two abrupt interfaces and no hydrogen. The glass was melted and quenched between the crystal's faces, with springs to keep the crystal whole, on the learned potential NEP89, and then annealed on the learned potential PET-MAD, while a restraint kept the layers from polarising along the normal. This one was chosen from 8 that r²SCAN relaxed, by their energies, gaps, built-in fields and odd coordinations. r²SCAN aged it by keeping whichever of 140 local disturbances lowered it, and relaxed its atoms and its period. It is one model of many possible local structures. The disorder of so small a cell leaves a built-in field of about 0.5 V/nm in the film, in HSE06, which shifts its levels with depth.", "method": "Plane-wave PAW DFT in our DFT code, with waves that fade out about a cutoff of 510 eV and end at 561, the one k-point (¼, ¼, ¼) and 0.01 eV of Gaussian smearing. The meta-GGA r²SCAN and the screened hybrid HSE06 each relaxed all the atoms, at a fixed lattice. The learned potential PET-MAD, which knows no charge, relaxed 70 starts near this site and proposed 28 forms. Rough neutral single points, and then the relaxed states' orbitals, suggested which charges could be stable with the Fermi level between about 0.0 and 4.2 eV on HSE06's scale below. No charge past ±4 was tried, nor past ±2 in a cell that differs from the clean one only by an O atom or an added H. r²SCAN relaxed the likeliest forms, and some that were built by rule, with the charge +1, 0 or −1. In each charge that it held, it also relaxed any new form among the lowest two that another learned potential found from those forms and 32 or more distortions. That search had two rounds, whose starts and forms are counted together, repeats included. The second had more and other distortions, and handed up to twice as many forms to r²SCAN. HSE06 relaxed the lowest of them and further starts, with the charge +1, 0 or −1. Each charge's lowest state was then solved again, in every functional, with a free spin and a search for lower electronic states. A charge counts only if it stays at the defect. Its periodic images are removed by this study's own solution of Komsa and Pasquarello's model, with a Gaussian charge and a fitted dipole between layers of calculated permittivity, lined up at the far atoms. As a check, HSE06 relaxed each state again in a cell of twice the area, without that search. A layer's band edges are calculated apart, in the same functional on a k-mesh, and lined up by the potential at its inner atoms. They are the bulk material's, and lack a thin layer's confinement, though a monolayer's are those of the lone sheet. A crystal's have r²SCAN's shift from spin–orbit coupling, which nothing else has, and a glass's lie in the tails of its bands. No energy has vibrations or temperature.", "known_errors": "Against 10 measured levels of dangling bonds at Si and SiC under SiO₂, HSE06 was 0.58 eV off on average (28% of the gap). That failed our check, as it did no better between like cases than predicting no change. On Si its +1/0 levels were on average 0.31 eV too low (28%), and its 0/−1 levels 0.13 eV too high (12%). On SiC those of a C adatom over a second-layer C, which may not be the measured centre, were 2.01 eV too high (62%). Against 46 measured levels of main-group defects in bulk crystals, placed in the middle of such stacks' channels, HSE06 gave a value for 43, and was 0.13 eV off on average (7% of the gap). That missed our marks, but beat predicting no change between like cases. Against 24 measured levels of transition metals placed likewise, HSE06 was 0.18 eV off on average (13% of the gap). That passed our check. Against 9 measured levels in insulators, which are less surely assigned, HSE06 gave a value for 7, and was 0.54 eV off on average (8% of the insulator's calculated gap), mostly too low. That missed our marks, but beat predicting no change between like cases. Against 36 measured valence offsets at insulators, HSE06 was 0.73 eV off on average (36% of their size), mostly too low. That missed our marks, but beat predicting no change between like cases. HSE06's isotropic hyperfine couplings were a median of 22% from 9 measured ones. That missed our marks, but beat predicting no change between like cases. A 4×4 k-mesh moved r²SCAN's formation energies of seven defects by up to 0.03 eV (about 1%) in a stack on Si that is 12 Å wide, and a Si vacancy's by 0.18 eV (about 5%) in one of 11 Å. The search for forms had one round unless the method says two, and it can miss a lower one, above all in a glass. After one round, a harder search put some charge over 0.1 eV lower in r²SCAN in 18 of 70 random defects, by 0.55 eV on average (19% of those formation energies) and up to 1.3. After two, a third round did so in 8 of 50 others, by 0.47 eV on average (23% of those formation energies) and up to 1.0. A state with fewer than two unpaired electrons had our DFT code's light search for lower electronic states, and its standard one lowered none of 180 such states. In 139 defects, VASP's r²SCAN levels on the same structures differed by 0.02 eV on average (0.8% of the first layer's HSE06 gap).", "notes": ["In charge −1 the atoms ended in different forms in HSE06 and r²SCAN, so part of their difference is one of structure.", "In HSE06 the valence band of amorphous Al₂O₃ reaches into the gap of bixbyite In₂O₃, to 0.44 eV, so a level or a Fermi level under that lies in that band.", "At a level outside the gap of bixbyite In₂O₃, one of the two charges would in time give its carrier to those bands. It stays at the defect here, since this thin cell's gap is wider or its own atoms hold it."], "conventions": "Edges, levels and orbitals count from each functional's own valence edge of bixbyite In₂O₃, where that layer comes nearest to the defect. A formation energy has the Fermi level there, and exchanges atoms with H₂ molecules. Atoms keep their numbers in the clean stack. The near atoms' places count from the defect's centre, with z across the layers. Each is at its periodic image nearest that, so a bond may cross the cell's edge. An IAO charge is an atom's charge in our DFT code's intrinsic atomic orbitals. A distortion includes any shift of whole layers against each other, which so small a cell can exaggerate.", "band_edges_eV": {"HSE06": {"bixbyite In₂O₃": {"valence": 0.0, "conduction": 2.6}, "amorphous Al₂O₃": {"valence": 0.44, "conduction": 5.88}}, "HISS": {"bixbyite In₂O₃": {"valence": 0.0, "conduction": 3.55}, "amorphous Al₂O₃": {"valence": 0.37, "conduction": 6.88}}, "TASK": {"bixbyite In₂O₃": {"valence": 0.0, "conduction": 2.67}, "amorphous Al₂O₃": {"valence": 0.51, "conduction": 6.63}}, "r²SCAN": {"bixbyite In₂O₃": {"valence": 0.0, "conduction": 1.67}, "amorphous Al₂O₃": {"valence": 0.53, "conduction": 4.9}}, "G₀W₀ from HSE06, in the bulk crystal, on HSE06's scale, with no like correction to the defect's levels": {"known_error": "G₀W₀'s edges aren't shown to be better than the hybrids'. It has no vertex terms or vibrations, its gap of Si is 1.41 eV, or 26% over the 1.12 measured at room temperature, and a start from r²SCAN made seven crystals' gaps 6 to 15% narrower.", "bixbyite In₂O₃": {"valence": -0.86, "conduction": 2.54}}}, "lowest held charges as the Fermi level rises through the gap of bixbyite In₂O₃": {"HSE06": ["+1"], "HISS": ["+1"], "TASK": ["+1"], "r²SCAN": ["+1"]}, "charge_transition_levels": [{"charges": "+1/0", "eV": {"HSE06": 5.43, "HISS": 6.1, "TASK": 4.92, "r²SCAN": 4.51}, "against bixbyite In₂O₃": {"over the conduction edge": ["HSE06", "HISS", "TASK", "r²SCAN"]}, "in_HSE06": {"both_charges_can_be_the_lowest": false, "mass_weighted_distortion_angstrom_root_u": 8.2, "note": "The two charges differ in their bonds, so the distortion and any relaxation energy include that rebonding, which may have a barrier.", "from the edges of bixbyite In₂O₃, eV": {"over_valence": 5.43, "under_conduction": -2.83}, "from the edges of amorphous Al₂O₃, eV": {"over_valence": 4.99, "under_conduction": 0.45}, "at the fixed atoms of charge 0": {"relaxation_energy_eV": 5.04}, "eV in a cell of twice the area": 5.36}}, {"charges": "+1/−1", "eV": {"HSE06": 3.8, "HISS": 4.38, "TASK": 3.28, "r²SCAN": 3.02}, "against bixbyite In₂O₃": {"over the conduction edge": ["HSE06", "HISS", "TASK", "r²SCAN"]}, "in_HSE06": {"both_charges_can_be_the_lowest": true, "mass_weighted_distortion_angstrom_root_u": 11.0, "note": "The two charges differ in their bonds, so the distortion and any relaxation energy include that rebonding, which may have a barrier.", "from the edges of bixbyite In₂O₃, eV": {"over_valence": 3.8, "under_conduction": -1.2}, "from the edges of amorphous Al₂O₃, eV": {"over_valence": 3.37, "under_conduction": 2.07}, "eV in a cell of twice the area": 3.75}}, {"charges": "0/−1", "eV": {"HSE06": 2.18, "HISS": 2.66, "TASK": 1.63, "r²SCAN": 1.53}, "against bixbyite In₂O₃": {"in the gap": ["HSE06", "HISS", "TASK", "r²SCAN"]}, "in_HSE06": {"both_charges_can_be_the_lowest": false, "mass_weighted_distortion_angstrom_root_u": 7.2, "note": "The two charges differ in their bonds, so the distortion and any relaxation energy include that rebonding, which may have a barrier.", "from the edges of bixbyite In₂O₃, eV": {"over_valence": 2.18, "under_conduction": 0.42}, "from the edges of amorphous Al₂O₃, eV": {"over_valence": 1.74, "under_conduction": 3.7}, "at the fixed atoms of charge 0": {"vertical_level_eV": 3.42, "relaxation_energy_eV": 1.24}, "at the fixed atoms of charge −1": {"vertical_level_eV": 1.0, "relaxation_energy_eV": 1.18}, "eV in a cell of twice the area": 2.14}}], "U = E(q+1) + E(q−1) − 2E(q), in eV, by q": {"0": {"HSE06": -3.25, "HISS": -3.44, "TASK": -3.28, "r²SCAN": -2.98}}, "charge_states": [{"charge": "+1", "formation_energy_eV": {"HSE06": -2.78, "HISS": -3.37, "r²SCAN": -2.02}, "in_HSE06": {"net_spin_moment_mu_B": 0, "atoms": [{"atom": "H231", "bonds_angstrom": {"O94": 0.974}, "iao_charge": 0.38}, {"atom": "In11", "bonds_angstrom": {"O91": 2.061, "O77": 2.076, "O64": 2.177, "O76": 2.179, "O106": 2.199}, "iao_charge": 1.24, "iao_charge_in_the_clean_stack": 1.22}, {"atom": "O94", "bonds_angstrom": {"H231": 0.974, "In15": 2.238, "In1": 2.278, "In6": 2.285}, "bond_angles_degrees": [84.3, 91.6, 95.9, 97.7, 128.6, 133.7], "iao_charge": -0.74, "iao_charge_in_the_clean_stack": -0.81}, {"atom": "Al128", "bonds_angstrom": {"O221": 1.747, "O213": 1.79, "O196": 1.806, "O228": 1.821}, "bond_angles_degrees": [95.1, 95.3, 101.1, 104.9, 127.4, 137.1], "iao_charge": 1.36, "iao_charge_in_the_clean_stack": 1.32}, {"atom": "O204", "bonds_angstrom": {"Al150": 1.802, "Al157": 1.899, "Al139": 1.977}, "bond_angles_degrees": [91.6, 97.6, 164.1], "iao_charge": -0.89, "iao_charge_in_the_clean_stack": -0.88}, {"atom": "Al133", "bonds_angstrom": {"O180": 1.869, "O217": 1.878, "O210": 1.923, "O221": 1.983, "O165": 1.987, "O230": 2.149}, "iao_charge": 1.32, "iao_charge_in_the_clean_stack": 1.32}, {"atom": "O196", "bonds_angstrom": {"Al158": 1.777, "Al128": 1.806, "Al150": 2.056}, "bond_angles_degrees": [98.9, 118.5, 142.7], "iao_charge": -0.89, "iao_charge_in_the_clean_stack": -0.88}], "new_bonds_angstrom": {"In3–O212": 2.49, "O94–H231": 0.97, "Al133–O230": 2.15, "Al139–O204": 1.98}, "broken_bonds_angstrom": {"In11–O94": 2.79, "Al128–O204": 2.78, "Al133–O196": 2.94}, "largest_move_of_a_host_atom_angstrom": {"within 5 Å": 0.39, "beyond": 0.56}, "included_correction_for_periodic_images_eV": 0.03, "near_atoms_angstrom": {"H231": [1.36, 1.05, -0.81], "O94": [2.02, 0.48, -0.37], "O78": [-0.12, -0.26, 2.19], "O90": [-0.06, -2.22, 0.0], "In15": [1.18, 1.34, 1.52], "O95": [0.2, 2.35, -0.15], "In13": [-1.66, -1.26, 1.13], "O220": [-0.07, 0.0, -2.38], "In1": [1.33, -1.35, -1.53], "O107": [-2.43, 0.09, -0.38], "In3": [-1.33, 1.47, -1.48], "O61": [-0.27, 2.51, 2.61], "O64": [2.65, 0.08, 2.5], "O75": [-2.92, 0.19, 2.28], "O89": [-2.58, 2.84, -0.34], "O106": [2.74, -2.66, -0.49], "In2": [-1.31, -3.39, -1.36], "In11": [3.5, -1.36, 1.11], "O76": [2.21, -2.69, 2.25], "In6": [3.76, 1.07, -1.73], "O91": [4.86, -0.3, -0.02], "O77": [5.0, -2.27, 2.23], "Al139": [-4.11, 0.85, -4.2], "O204": [-3.74, 0.54, -6.12], "Al157": [-4.66, -1.12, -6.29], "Al150": [-2.93, 0.31, -7.71], "O213": [3.46, 2.26, -7.26], "O228": [-4.19, 3.38, -6.45], "O165": [-2.17, 2.43, -8.01], "Al128": [-4.99, 2.4, -7.76], "O210": [-2.34, 0.67, -9.49], "O196": [-4.73, 0.8, -8.57], "O230": [-0.6, 2.59, -9.97], "Al133": [-2.74, 2.5, -9.91], "O221": [-4.34, 3.34, -9.09], "Al158": [4.7, -0.33, -9.73], "O217": [-2.35, 4.3, -10.27], "O180": [-3.51, 2.33, -11.6]}}, "change of HSE06's formation energy in a cell of twice the area, eV": 0.07, "higher_forms_without_the_electronic_search": {"r²SCAN": [{"eV_higher": 0.21, "net_spin_moment_mu_B": 0, "new_bonds_angstrom": {"In3–O212": 2.3, "O95–H231": 0.99, "Al133–O230": 2.13, "Al139–O204": 1.98}, "broken_bonds_angstrom": {"In12–O95": 2.71, "Al128–O204": 2.83, "Al133–O196": 2.96}}, {"eV_higher": 0.61, "net_spin_moment_mu_B": 0, "new_bonds_angstrom": {"Al133–O230": 2.15, "Al139–O204": 1.98, "O174–H231": 0.98}, "broken_bonds_angstrom": {"Al126–O174": 2.71, "Al128–O204": 2.79, "Al133–O196": 2.94}}]}}, {"charge": "0", "formation_energy_eV": {"HSE06": 2.65, "HISS": 2.73, "r²SCAN": 2.49}, "in_HSE06": {"net_spin_moment_mu_B": 1, "atoms": [{"atom": "H231", "bonds_angstrom": {}, "iao_charge": 0.06}], "largest_move_of_a_host_atom_angstrom": {"within 5 Å": 0.07, "beyond": 0.02}, "hirshfeld_spins": {"H231": 0.43, "O94": 0.08, "O78": 0.07, "O90": 0.07}, "hyperfine_couplings_MHz": [{"atom": "H231", "isotope": "H-1", "isotropic": 1205.9, "principal_values": [1203.9, 1206.4, 1207.3]}, {"atom": "In3", "isotope": "In-115", "isotropic": -145.9, "principal_values": [-151.5, -151.0, -135.2]}, {"atom": "O94", "isotope": "O-17", "isotropic": -33.6, "principal_values": [-60.9, -20.1, -19.9]}, {"atom": "O90", "isotope": "O-17", "isotropic": -34.4, "principal_values": [-57.8, -22.8, -22.6]}], "localised_orbitals": [{"eV": 0.47, "spin": "up", "filling": 1.0, "share_on_the_near_atoms": 0.74, "largest_shares": {"H231": 0.31, "O94": 0.1, "O78": 0.09, "O90": 0.08}}, {"eV": 3.24, "spin": "down", "filling": 0.0, "share_on_the_near_atoms": 0.62, "largest_shares": {"H231": 0.28, "O94": 0.05, "O78": 0.04}}], "included_correction_for_periodic_images_eV": 0.0, "near_atoms_angstrom": {"H231": [0.0, 0.0, 0.0], "O90": [-0.05, -2.2, 0.01], "O94": [2.22, 0.22, -0.15], "O78": [-0.11, -0.25, 2.23], "In15": [1.25, 1.31, 1.44], "In3": [-1.16, 1.5, -1.33], "In13": [-1.65, -1.24, 1.14], "In1": [1.33, -1.23, -1.53], "O107": [-2.39, 0.13, -0.4], "O95": [0.27, 2.47, -0.1], "O220": [-0.08, 0.09, -2.51], "O61": [-0.23, 2.51, 2.6], "O75": [-2.89, 0.22, 2.28], "O64": [2.65, 0.12, 2.63], "In11": [3.44, -1.25, 1.06], "In2": [-1.26, -3.34, -1.38], "O89": [-2.53, 2.87, -0.3]}}, "change of HSE06's formation energy in a cell of twice the area, eV": 0.0}, {"charge": "−1", "formation_energy_eV": {"HSE06": 4.83, "HISS": 5.39, "r²SCAN": 4.02}, "in_HSE06": {"net_spin_moment_mu_B": 0, "atoms": [{"atom": "H231", "bonds_angstrom": {"In5": 1.892}, "iao_charge": -0.23}], "new_bonds_angstrom": {"In5–H231": 1.89}, "largest_move_of_a_host_atom_angstrom": {"within 5 Å": 0.26, "beyond": 0.1}, "localised_orbitals": [{"eV": 1.45, "spin": "both", "filling": 1.0, "share_on_the_near_atoms": 0.86, "largest_shares": {"H231": 0.37, "O91": 0.12, "O93": 0.09, "O106": 0.08}}], "included_correction_for_periodic_images_eV": 0.05, "near_atoms_angstrom": {"O90": [-0.05, -2.16, 0.01], "O94": [2.16, 0.23, -0.15], "O78": [-0.1, -0.21, 2.22], "In15": [1.25, 1.32, 1.43], "In1": [1.28, -1.22, -1.51], "In13": [-1.61, -1.22, 1.15], "In3": [-1.2, 1.51, -1.33], "O107": [-2.4, 0.12, -0.37], "O220": [-0.18, 0.04, -2.43], "O95": [0.25, 2.45, -0.09], "O61": [-0.23, 2.55, 2.61], "O75": [-2.88, 0.26, 2.32], "O64": [2.65, 0.13, 2.64], "In11": [3.44, -1.26, 1.03], "In2": [-1.26, -3.34, -1.39], "O89": [-2.53, 2.89, -0.28], "In5": [-3.96, -1.24, -1.23], "H231": [5.0, -2.49, -0.46]}}, "change of HSE06's formation energy in a cell of twice the area, eV": -0.03, "higher_forms_without_the_electronic_search": {"r²SCAN": [{"eV_higher": 0.03, "net_spin_moment_mu_B": 0, "new_bonds_angstrom": {"In6–H231": 1.9}}, {"eV_higher": 0.19, "net_spin_moment_mu_B": 0, "new_bonds_angstrom": {"In4–H231": 1.83}}, {"eV_higher": 0.98, "net_spin_moment_mu_B": 0, "new_bonds_angstrom": {"In1–H231": 2.06, "Al137–H231": 1.65}}]}}], "agreement_of_the_functionals": {"formation_energies_of_one_sign": "3 of 3"}, "run_times": ["r²SCAN relaxation in our DFT code, 27 runs (230 to 231 atoms): 67 to 377 s each on 16 vCPUs (AMD EPYC, AMD EPYC 9755, Intel Xeon).", "search of the defect's forms with the learned potential PET-MAD, 2 runs (231 atoms): 260 to 391 s each on 16 vCPUs (AMD EPYC).", "r²SCAN single point with a search for lower states in our DFT code, 4 runs (230 to 231 atoms): 97 to 844 s each on 16 vCPUs (AMD EPYC, Intel Xeon).", "r²SCAN rough single points on the proposed forms in our DFT code, 4 runs (231 atoms): 33 to 640 s each on 16 vCPUs (AMD EPYC, Intel Xeon).", "relaxations with a learned potential, and not DFT, 6 runs (231 atoms): 8 to 19 s each on one shared H100.", "HSE06 relaxation in our DFT code, 6 runs (230 to 231 atoms): 186 to 823 s each on 16 vCPUs (AMD EPYC, Intel Xeon).", "HSE06 single point with a search for lower states in our DFT code, 7 runs (230 to 231 atoms): 371 to 2,228 s each on 32 vCPUs (AMD EPYC, Intel Xeon).", "HISS single point with a search for lower states in our DFT code, 4 runs (230 to 231 atoms): 432 to 1,546 s each on 32 vCPUs (AMD EPYC, Intel Xeon).", "TASK single point with a search for lower states in our DFT code, 4 runs (230 to 231 atoms): 94 to 152 s each on 16 vCPUs (AMD EPYC).", "HSE06 relaxation in our DFT code (460 atoms): 26 s on one H200.", "HSE06 relaxation in our DFT code, 3 runs (461 atoms): 30 to 50 s each on one H100."]}